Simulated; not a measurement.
{"material": "amorphous Pb₅₀Bi₃₀Ba₂₀ oxide", "nominal_atomic_percent": {"Ba": 9.3, "Bi": 13.95, "O": 53.49, "Pb": 23.26}, "how_its_cells_were_made": "The learned potential PET-MAD-S 1.6 cooled 6 melts of about 100 atoms (starting temperature 4200 to 4400 K) at 92 to 98 K/ps, with its pressure corrected to DFT's, to 45% of their starting temperature, and then to 300 K in a few ps. VASP, in r²SCAN+rVV10 without spin, then relaxed each glass's atoms and volume at 0 K. Springs kept the hot anions from pairing. So fast a quench leaves more disorder than a real glass has, and the composition may really crystallise or unmix.", "cell": "Number 4 of 6. One cell's values scatter about the glass's.", "atoms_in_the_cell": {"Ba": 9, "Bi": 14, "O": 53, "Pb": 23}, "structure": {"method": "A learned potential's quench, last relaxed in r²SCAN+rVV10 by our DFT code.", "cubic_cell_side_angstrom": 12.871, "positions_angstrom": {"Ba": [[1.58, 0.15, 1.05], [2.89, 9.87, 4.33], [11.1, 10.55, 7.11], [9.62, 6.3, 2.16], [1.71, 8.58, 1.1], [0.36, 4.07, 0.47], [10.27, 7.92, 9.28], [5.06, 12.77, 3.35], [8.53, 4.98, 7.79]], "Bi": [[12.0, 10.42, 3.4], [1.32, 2.64, 3.97], [1.88, 8.5, 7.88], [7.33, 9.82, 2.2], [2.99, 6.21, 3.76], [12.54, 7.41, 5.16], [5.89, 8.14, 4.98], [11.97, 3.74, 9.49], [3.91, 8.12, 10.65], [4.35, 1.55, 11.84], [5.53, 3.03, 8.94], [7.68, 11.29, 10.28], [8.35, 1.29, 8.02], [0.17, 6.93, 11.07]], "O": [[10.69, 5.36, 9.51], [11.32, 3.27, 11.39], [11.09, 7.79, 3.73], [12.85, 9.51, 5.15], [10.67, 7.01, 12.19], [5.94, 1.59, 4.89], [6.76, 11.84, 1.59], [0.75, 4.73, 10.58], [5.66, 9.94, 3.5], [3.52, 12.44, 5.5], [3.88, 7.45, 2.34], [5.01, 5.08, 9.35], [7.92, 6.84, 9.53], [1.04, 10.92, 2.68], [2.33, 10.31, 6.83], [5.94, 3.94, 6.98], [10.89, 7.77, 6.66], [8.86, 11.72, 12.14], [0.01, 9.09, 12.07], [6.14, 9.28, 0.52], [6.37, 6.86, 6.92], [1.19, 6.48, 12.76], [6.07, 12.14, 11.44], [3.32, 9.4, 12.09], [2.81, 0.24, 11.44], [10.85, 10.3, 10.57], [7.38, 3.71, 9.77], [5.68, 9.68, 6.42], [9.65, 0.17, 6.73], [11.79, 12.42, 8.8], [3.86, 7.65, 5.28], [12.74, 1.82, 1.66], [7.29, 7.48, 2.34], [0.1, 9.25, 8.68], [8.83, 0.17, 9.83], [10.62, 4.24, 1.13], [2.7, 1.48, 2.93], [6.98, 12.06, 8.19], [2.44, 0.1, 8.16], [1.87, 4.21, 2.68], [11.27, 11.9, 4.69], [9.3, 5.59, 4.82], [3.43, 9.39, 9.05], [4.49, 0.94, 0.98], [10.16, 2.37, 8.5], [2.95, 2.98, 12.74], [2.09, 7.33, 9.98], [10.32, 2.25, 3.72], [2.86, 3.13, 5.31], [8.51, 9.36, 7.68], [8.62, 2.88, 6.0], [1.37, 7.49, 3.6], [3.3, 2.83, 9.81]], "Pb": [[9.4, 0.34, 4.44], [1.64, 1.25, 9.8], [6.85, 3.55, 4.87], [4.77, 11.05, 0.14], [6.76, 5.56, 10.85], [2.96, 4.71, 11.01], [9.82, 4.82, 11.86], [4.21, 11.34, 7.86], [9.25, 7.74, 5.25], [10.74, 9.26, 12.6], [7.55, 0.37, 0.14], [10.61, 2.03, 1.49], [4.15, 1.67, 6.31], [3.93, 3.08, 1.92], [5.63, 7.12, 1.01], [10.71, 12.71, 10.92], [6.64, 8.42, 8.5], [11.63, 1.15, 7.36], [1.47, 12.32, 6.32], [7.53, 10.95, 6.41], [4.5, 5.67, 7.18], [0.3, 10.64, 10.39], [10.53, 3.76, 5.27]]}}, "density": {"method": "The volume that VASP's r²SCAN+rVV10 gave after the learned potential's quench.", "known_error": "It was 4% from the measured density (root mean square) in 45 oxide glasses and dense films.", "g_per_cm3": 7.61}, "thermal_conductivity": {"method": "Calculated by the harmonic theory of Allen and Feldman, in r²SCAN+rVV10 without spin, by our plane-wave PAW DFT code. That relaxed the cell's atoms again at its volume, to 0.003 eV/Å, and found its force constants by perturbation theory, at 500 eV and Γ. They were interpolated to 4×4×4 wavevectors, with the long-ranged forces of the Born charges. A mode's diffusivity sums its couplings to the others by the heat flux, and we gave that sum's delta function a Gaussian's standard deviation of 0.57 meV, which is four spacings of the lower half of the modes. The modes have Bose–Einstein statistics, and the structure is frozen at every temperature. Anharmonicity, the long free paths of sound waves, any electrons' heat and a film's interfaces are left out.", "known_error": "It usually reads low, and it failed its check on films. For about 55 bulk oxide glasses at room temperature, it gave a median 0.8 of the measured value, and 0.65 to 1.1 for eight in ten. About a quarter of those were measured as diffusivities, which we multiplied by our own heat capacities. For 19 oxide and nitride films the median was 0.8 too, but that range was 0.5 to 1.6, and it predicted the changes between one laboratory's films no better than assuming none. In–Zn and In–Ga–Zn oxides read 0.45 to 0.75, and no oxide of Hf or Zr could be checked. Other temperatures are nearly unchecked, and the cold values can be much lower still, as Si₃N₄'s was at 100 K.", "at_300_k_w_per_m_k": 0.344, "along_x_y_and_z_at_300_k_w_per_m_k": [0.332, 0.352, 0.348], "by_temperature_w_per_m_k": {"100 K": 0.213, "150 K": 0.265, "200 K": 0.303, "250 K": 0.327, "300 K": 0.344, "400 K": 0.363, "500 K": 0.374, "600 K": 0.38}}, "dielectric_response": {"method": "Perturbation theory in r²SCAN+rVV10 by our DFT code, on a shifted 2×2×2 mesh, with the ions' part from the harmonic modes at Γ. One soft mode can dominate that part in a cell.", "known_error": "These weren't themselves checked against measurements. In 356 oxide cells both constants were a median 2% above those of a method in VASP, whose static constant erred by about 25% against measured oxides. That one was 1.6 to 1.8 times too high for five of nine films with much La or Zr, and only 0.4 to 0.6 of the four highest measured constants, those of Nb₂O₅, SrTa₂O₆, LaLuO₃ and a bismuth borate.", "electronic_dielectric_constant": 4.92, "static_dielectric_constant": 19.2, "mean_born_charges_e": {"Ba": 2.84, "Bi": 3.4, "O": -2.49, "Pb": 2.56}}, "run_times": ["r²SCAN+rVV10 relaxation, perturbation theory with a field and Allen–Feldman sums in our DFT code (99 atoms): 2,174 s on 16 vCPUs (AMD EPYC)."]}